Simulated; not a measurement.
{"formula": "NbW6Mo", "space_group": "Cmmm", "property": "optical response and colour of a metal", "method": {"name": "r²SCAN", "program": "dft", "known_error": "In our tests on 21 metals, its reflectance near 633 nm missed the measured one by 4 percentage points in the median, but by 19 to 28 in copper, TiN and AuAl₂, and in an earlier test by 38 in VN."}, "notes": ["The spectrum is that of independent particles, without local fields or spin–orbit coupling. The free electrons' damping isn't calculated, but taken as 0.1 eV. The transitions between bands are smeared by 0.1 eV, and their lifetimes, which would smooth peaks and dips, are left out.", "A reflectance is a flat surface's at normal incidence, and the colour is that of its mirror reflection in daylight. They and ε are means over polarisations. The film is free-standing and has that mean ε, and the sunlight is AM1.5G. The sphere is far smaller than the wavelength, and a value for a range is a mean over photon energy.", "The lowest plasmon is taken as the first energy at which ε₁ rises through zero with an ε₂ under 2, or under 5 if that zero is sharp. The strongest peak of energy loss can lie far higher. Over 8 eV ε₁ often grazes zero, so the plasmon can be many eV wide, and another zero could have counted. Its energy hasn't been tested against measurement."], "values": {"unscreened_plasma_energy_of_free_electrons_eV": 7.24, "polarisation_of_plasmon_and_onset": "none, as they are those of the mean ε", "lowest_plasmon_eV": 15.47, "interband_onset_eV": null, "reflectance_percent": {"450 nm": 53, "550 nm": 56, "633 nm": 59, "650 nm": 59}, "permittivity_at_633_nm": {"ε1": -0.75, "ε2": 27}, "interband_ε2": {"0.5 eV": 22, "0.75 eV": 22, "1 eV": 25, "1.25 eV": 31, "1.5 eV": 31, "2 eV": 25, "3 eV": 21, "5 eV": 22}, "plasmonic_quality_−ε1/ε2_at_633_nm": 0.03, "colour_CIELAB": {"L*": 80, "a*": 1, "b*": 3, "C*": 3}, "sunlight_absorbed_by_an_opaque_piece_percent": 37, "daylight_through_a_10_nm_film_percent": 18, "width_of_hyperbolic_range_eV": 0.0, "absorption_of_a_small_sphere_in_water_um2_per_um3": {"400 to 700 nm": 11, "700 to 1350 nm": 4.4}, "mean_interband_ε2_from_800_to_2500_nm": 26}, "structure": {"cell": {"a": 6.364, "b": 8.991, "c": 4.499}, "sites": [["Nb", "2a", 0, 0, 0], ["W", "4e", 0.25, 0.25, 0], ["W", "4h", 0.2522, 0, 0.5], ["W", "4j", 0, 0.2497, 0.5], ["Mo", "2b", 0.5, 0, 0]], "relaxed_in": "r²SCAN", "starting_structure": "a calculated one from the Alexandria database"}, "ground_state": {"method": "r²SCAN", "program": "dft", "energy_above_hull_meV_per_atom": 14, "magnetic_order": "none"}, "notes_on_the_results": {"notes": ["The free electrons' plasma energy is 7.24 eV (7.2 along a, 7.2 along b and 7.3 along c). The mean ε₁ first rises through zero at 2.08 eV, but with an ε₂ of 25 that is too damped to count as a plasmon. The lowest zero that is sharp, or has little loss, is the plasmon at 15.47 eV.", "Up to 8 eV, the mean ε₂ of the transitions between bands has local peaks of 32 at 1.4 eV and 26 at 5.4 eV. It is already over 1 at 0.3 eV, the lowest energy that is looked at, so no onset is given. A clear window, in which it stays under 1 just above the plasmon, is looked for only where the plasmon lies under 5 eV.", "At 633 nm, by axis, ε is −1.2 + 27i along a, 0.53 + 26i along b and −1.6 + 26i along c.", "The absorption of a small sphere of it in water has no strong, clear peak between 0.5 and 5 eV, but rises to 22 μm² per μm³ by 5 eV. The sphere's plasmon needs ε₁ near −3.5 and a small ε₂.", "From 1.87 eV to 2.28 eV, ε₁ is negative for one polarisation and positive for another, and that is the widest of several such stretches. But to count as hyperbolic it has to be larger in size than ε₂ in both, and no such range is 0.05 eV wide. Within that stretch it comes nearest at 2.05 eV, where ε is −0.74 + 26i along a, 0.85 + 26i along b and −0.80 + 25i along c."]}, "run_times": {"this_property": ["r²SCAN single point with independent-particle optics (8 atoms, 480 k-points, 240-point k-mesh for the optics, 139 bands, k·p interpolation between the k-points): 6.5 min on 4 vCPUs (Intel Xeon)."]}}